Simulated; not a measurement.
{"formula": "KMo3O9", "space_group": "C2/m", "property": "Bader charges", "method": {"name": "r²SCAN+U (U = 2.7 eV on Mo), with Bader's analysis of the density", "program": "our DFT code", "known_error": "In our tests on over 100 crystals, our DFT code's and VASP's mean charges of an element differed by 0.01 e in the median, and by about 0.3 e at most, in perchlorates, where our DFT code's match a calculation with all the electrons."}, "notes": ["Sites are numbered by element in the order of the structure's list, and are given only where an element's atoms differ by 0.05 e or more.", "A Bader charge is not an oxidation state: in a salt it's usually smaller, and in an alloy it also counts how the atoms share the space.", "Our own script averages the atoms' charges, and gives any maximum of the density on a bond between two like atoms of a non-metal or metalloid to those atoms.", "The remaining notes are on the crystal's structure and ground state.", "r²SCAN+U can choose the wrong magnetic order, or give one to a crystal that really has none."], "caution": "The crystal's structure or ground state is in some doubt; see the notes after the results.", "structure": {"cell": {"a": 14.634, "b": 7.666, "c": 6.409, "beta": 92.4}, "sites": [["K", "4i", 0.1909, 0, 0.8391], ["Mo", "4i", 0.3768, 0, 0.3616], ["Mo", "8j", 0.0604, 0.2399, 0.2665], ["O", "4g", 0, 0.2442, 0], ["O", "4i", 0.0374, 0, 0.2942], ["O", "4i", 0.2763, 0, 0.4856], ["O", "4i", 0.3481, 0, 0.102], ["O", "4i", 0.4609, 0, 0.6943], ["O", "8j", 0.0826, 0.2634, 0.5861], ["O", "8j", 0.1702, 0.2348, 0.1993]], "relaxed_in": "r²SCAN+U (U = 2.7 eV on Mo)", "starting_structure": "a measured one from the Crystallography Open Database"}, "values": {"mean_charges_e": {"K": 0.91, "Mo": 2.74, "O": -1.02}, "charges_of_unlike_sites_e": {"O1": -1.07, "O2": -1.04, "O3": -0.88, "O4": -0.88, "O5": -1.24, "O6": -1.19, "O7": -0.83}, "mean_basin_volumes_Å3": {"K": 19.9, "Mo": 9.4, "O": 14.6}}, "ground_state": {"method": "r²SCAN+U", "program": "our DFT code", "energy_above_hull_meV_per_atom": 20, "magnetic_order": "antiferromagnetic"}, "notes_on_the_results": {"notes": ["The remaining notes are on the crystal's structure and ground state.", "Where a spin is spread over several atoms, as here, the gap in r²SCAN+U was mostly from a tenth to nearly all of HSE06's in our tests."]}, "run_times": {"this_property": ["Our DFT code, r²SCAN+U single point with Bader charges (26 atoms, 120 k-points, spin-polarised): 94 s on 16 vCPUs (AMD EPYC)."]}}